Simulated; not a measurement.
{"material": "amorphous Ca₀.₆Si₀.₄O₁.₂N₀.₁₃ on 4H-SiC", "family": "amorphous insulators on GaN and silicon carbide", "design": {"channel": "4H-SiC", "host": "Ca", "guest": "Si", "share": 0.4, "nitrogen": 0.1}, "what": "one cell of amorphous Ca₀.₆Si₀.₄O₁.₂N₀.₁₃", "formula": "Ca30N6O61Si20", "method": "Quenched from the melt with the learned potential PET-MAD, which also gave the vibrations, and relaxed with its cell in r²SCAN (our DFT code). The gap with vibrations is from one snapshot, so its difference from the gap at rest is noisy. A gap is at Γ. It passes over one filled level for every 20 anions, and up to as many empty ones that are spread over fewer than ten atoms. The optical permittivity is from r²SCAN in VASP.", "check_against_measurements": {"summary": "Barriers for holes were compared with 18 photoemission values from three groups, mostly of simple oxides on GaN. A change of insulator within one group's values was 0.63 eV off, against 1.03 eV for predicting no change, but among the metal oxides alone it was hardly better than predicting no change. Barriers for electrons failed the same check (1.6 eV off, no better than no change), and oxynitrides, the interface's own dipole and the other properties are unchecked.", "properties": {"barrier for holes": {"bar": "missed, with an error in a change of 0.63 eV, where 0.5 was allowed and predicting no change gives 1.03", "least_change_taken_as_resolved": "0.65 eV"}}, "failed": {"barrier for electrons": "an error in a change of 1.63 eV, against a bar of 0.50 and 1.60 for predicting no change"}}, "known_limit": "Against 12 measured cases on GaN and SiC, ten of this method's conduction edges were within about 0.8 eV, as often high as low. MgO's was about 3 eV too low, and that of an oxide of Al and Ti 1.5 eV too high. So a change in the barrier for electrons between insulators was no better than predicting none.", "caveats": ["By our own rule, a cell is partly crystallised if its cations' strongest Bragg peak is over half a perfect crystal's. Glassy ones have 0.15 to 0.4 of it, and some lie between.", "The hybrid's gaps of these glasses can miss those of real films by about 2 eV either way. Silica's is 9.9 eV against a measured 8.9 (Afanas'ev and Stesmans, 2000), and MgO's barriers on GaN are 2.3 eV for holes and 0.1 for electrons, against a measured 1.2 and 2.8 (Supardan and colleagues, 2019)."], "quench_ps": 14.1, "partly_crystallised": false, "density_g_cm3": 2.752, "optical_permittivity_zz": 2.816, "gap_ev": {"r2scan": 3.733, "hse06": 4.659, "dielectric_dependent_pbe0": 6.285, "dielectric_dependent_pbe0_with_vibrations": 6.232}, "cations": {"Ca": {"anions_around": 5.9, "median_bond_angstrom": 2.397}, "Si": {"anions_around": 3.95, "median_bond_angstrom": 1.638}}, "largest_force_left_ev_angstrom": 0.024, "structure_from_learned_potential": {"lattice_angstrom": [[12.042, 0.0, 0.0], [0.0, 12.042, 0.0], [0.0, 0.0, 12.042]], "sites_fractional": [["Ca", 0.0604, 0.9211, 0.347], ["O", 0.3243, 0.5999, 0.6622], ["Ca", 0.7415, 0.9881, 0.9626], ["O", 0.7624, 0.8605, 0.3112], ["O", 0.0806, 0.8506, 0.9111], ["O", 0.3574, 0.818, 0.1277], ["O", 0.5219, 0.7995, 0.5078], ["Ca", 0.0742, 0.0207, 0.9593], ["O", 0.7767, 0.4696, 0.5923], ["Ca", 0.5908, 0.2083, 0.8098], ["O", 0.3218, 0.1439, 0.1393], ["Si", 0.373, 0.5447, 0.3347], ["O", 0.0254, 0.0294, 0.1562], ["N", 0.7064, 0.3197, 0.9325], ["Si", 0.0422, 0.665, 0.1416], ["O", 0.7102, 0.851, 0.0977], ["O", 0.7463, 0.5818, 0.4013], ["O", 0.5473, 0.9465, 0.9324], ["O", 0.0262, 0.2727, 0.3816], ["O", 0.8539, 0.8527, 0.9225], ["O", 0.2626, 0.8743, 0.3906], ["O", 0.2793, 0.3945, 0.014], ["O", 0.3926, 0.8215, 0.8436], ["O", 0.8099, 0.5231, 0.9652], ["O", 0.6787, 0.4875, 0.7844], ["Ca", 0.8953, 0.4215, 0.1199], ["Si", 0.5211, 0.8915, 0.6053], ["O", 0.2715, 0.0226, 0.9611], ["Ca", 0.7451, 0.7076, 0.9912], ["Ca", 0.0841, 0.4542, 0.3368], ["Si", 0.1127, 0.1801, 0.7039], ["Si", 0.5263, 0.8331, 0.861], ["Si", 0.356, 0.2204, 0.649], ["O", 0.6212, 0.9884, 0.5829], ["Si", 0.5719, 0.0913, 0.3184], ["O", 0.4567, 0.145, 0.6967], ["Ca", 0.2489, 0.7995, 0.9639], ["Ca", 0.487, 0.5956, 0.7808], ["O", 0.7008, 0.0564, 0.7851], ["O", 0.0502, 0.7738, 0.2259], ["O", 0.0551, 0.3947, 0.9936], ["Ca", 0.3633, 0.0067, 0.7899], ["Ca", 0.6203, 0.3883, 0.3092], ["O", 0.2426, 0.1405, 0.6744], ["Si", 0.6589, 0.441, 0.6559], ["O", 0.9551, 0.8261, 0.4654], ["N", 0.3826, 0.2179, 0.9235], ["O", 0.2358, 0.627, 0.8615], ["Ca", 0.3064, 0.7634, 0.5376], ["O", 0.1666, 0.75, 0.6679], ["Ca", 0.308, 0.0417, 0.4756], ["O", 0.4259, 0.4552, 0.8863], ["O", 0.5572, 0.5198, 0.6138], ["Ca", 0.3822, 0.3062, 0.2205], ["Ca", 0.8328, 0.2062, 0.3311], ["Ca", 0.566, 0.1694, 0.5348], ["Si", 0.8152, 0.4808, 0.459], ["Ca", 0.1234, 0.1703, 0.2292], ["Ca", 0.4576, 0.8624, 0.3293], ["N", 0.585, 0.9892, 0.2218], ["O", 0.8831, 0.3998, 0.8053], ["Ca", 0.3738, 0.4463, 0.5519], ["Ca", 0.9612, 0.2463, 0.8848], ["Ca", 0.2354, 0.4214, 0.8151], ["O", 0.4784, 0.4761, 0.3904], ["O", 0.1461, 0.094, 0.4038], ["O", 0.0557, 0.0982, 0.7901], ["O", 0.7155, 0.3748, 0.1552], ["O", 0.1715, 0.6508, 0.0955], ["O", 0.2611, 0.5083, 0.4025], ["O", 0.8091, 0.9041, 0.6568], ["N", 0.506, 0.3535, 0.0707], ["O", 0.1665, 0.3452, 0.1898], ["O", 0.9694, 0.6948, 0.0223], ["O", 0.9537, 0.7019, 0.8059], ["O", 0.6853, 0.1085, 0.3939], ["Si", 0.2927, 0.1488, 0.0068], ["Ca", 0.9838, 0.4195, 0.6408], ["O", 0.9475, 0.5008, 0.4695], ["Si", 0.4114, 0.3481, 0.9663], ["Si", 0.9127, 0.0968, 0.1224], ["Si", 0.713, 0.9281, 0.2061], ["O", 0.5753, 0.7153, 0.9063], ["O", 0.0995, 0.3036, 0.7549], ["Si", 0.039, 0.1601, 0.4531], ["Si", 0.966, 0.7828, 0.9124], ["O", 0.1137, 0.5339, 0.7158], ["O", 0.3407, 0.3414, 0.6977], ["O", 0.9009, 0.0992, 0.9881], ["O", 0.8001, 0.0393, 0.1746], ["O", 0.3755, 0.2327, 0.5169], ["O", 0.9341, 0.0797, 0.4286], ["O", 0.1631, 0.2103, 0.0115], ["O", 0.7768, 0.3658, 0.4011], ["O", 0.4746, 0.042, 0.4015], ["Ca", 0.4446, 0.9721, 0.0851], ["Ca", 0.8906, 0.7052, 0.3378], ["O", 0.3668, 0.5114, 0.2065], ["O", 0.3922, 0.9296, 0.6143], ["Si", 0.7693, 0.4332, 0.8729], ["N", 0.585, 0.8578, 0.7303], ["Ca", 0.3361, 0.5792, 0.0414], ["O", 0.6304, 0.3109, 0.652], ["Ca", 0.0009, 0.5475, 0.8872], ["Ca", 0.8021, 0.9515, 0.4698], ["Si", 0.6407, 0.3477, 0.0502], ["Ca", 0.5781, 0.6308, 0.4621], ["N", 0.9801, 0.5613, 0.2106], ["O", 0.5359, 0.2207, 0.2898], ["O", 0.9274, 0.224, 0.1664], ["O", 0.4, 0.6756, 0.36], ["Ca", 0.2438, 0.7487, 0.2489], ["Si", 0.2064, 0.6363, 0.7266], ["O", 0.0476, 0.1918, 0.5849], ["Si", 0.6944, 0.9524, 0.7016], ["Ca", 0.9782, 0.8064, 0.6475], ["Si", 0.1599, 0.3426, 0.0575]]}, "structure_after_r2scan": {"lattice_angstrom": [[11.666, -0.09, -0.044], [-0.09, 11.718, -0.001], [-0.044, -0.001, 12.467]], "sites_fractional": [["Ca", 0.0467, 0.9186, 0.3404], ["O", 0.3149, 0.6056, 0.6555], ["Ca", 0.7396, 0.9948, 0.9697], ["O", 0.7724, 0.861, 0.296], ["O", 0.0897, 0.8552, 0.9165], ["O", 0.371, 0.7835, 0.1125], ["O", 0.5737, 0.8258, 0.5013], ["Ca", 0.0799, 0.0332, 0.9536], ["O", 0.7593, 0.4927, 0.5888], ["Ca", 0.5775, 0.2106, 0.8154], ["O", 0.3418, 0.1325, 0.1329], ["Si", 0.375, 0.5469, 0.3565], ["O", 0.027, 0.0186, 0.1411], ["N", 0.7092, 0.3112, 0.936], ["Si", 0.0438, 0.6562, 0.1392], ["O", 0.6808, 0.8575, 0.0957], ["O", 0.7233, 0.5802, 0.3886], ["O", 0.5482, 0.9559, 0.9191], ["O", 0.0105, 0.2886, 0.4507], ["O", 0.8585, 0.8605, 0.94], ["O", 0.2537, 0.8797, 0.384], ["O", 0.3007, 0.3953, 0.0431], ["O", 0.4027, 0.8051, 0.8329], ["O", 0.8121, 0.5177, 0.9643], ["O", 0.6754, 0.4899, 0.7903], ["Ca", 0.9142, 0.4047, 0.1017], ["Si", 0.5362, 0.9052, 0.6009], ["O", 0.2884, 0.0207, 0.9529], ["Ca", 0.7507, 0.7069, 0.0008], ["Ca", 0.0747, 0.4456, 0.339], ["Si", 0.1011, 0.1506, 0.6943], ["Si", 0.5392, 0.8372, 0.8506], ["Si", 0.3511, 0.2155, 0.6636], ["O", 0.6278, 0.02, 0.5935], ["Si", 0.567, 0.1014, 0.3214], ["O", 0.4567, 0.1367, 0.6992], ["Ca", 0.2514, 0.7789, 0.9566], ["Ca", 0.4681, 0.6074, 0.7859], ["O", 0.7262, 0.0758, 0.791], ["O", 0.0521, 0.7673, 0.2232], ["O", 0.0785, 0.4028, 0.986], ["Ca", 0.3606, 0.9884, 0.7807], ["Ca", 0.6156, 0.4198, 0.2941], ["O", 0.2419, 0.1266, 0.6957], ["Si", 0.6507, 0.4496, 0.6653], ["O", 0.9486, 0.8194, 0.4628], ["N", 0.4071, 0.2285, 0.9324], ["O", 0.2164, 0.6211, 0.8483], ["Ca", 0.2809, 0.7602, 0.5292], ["O", 0.1529, 0.7511, 0.664], ["Ca", 0.2942, 0.0502, 0.4785], ["O", 0.4223, 0.472, 0.8987], ["O", 0.5407, 0.5248, 0.632], ["Ca", 0.3843, 0.3104, 0.213], ["Ca", 0.8242, 0.2175, 0.3272], ["Ca", 0.5666, 0.1936, 0.5287], ["Si", 0.7941, 0.4855, 0.458], ["Ca", 0.1507, 0.1447, 0.2067], ["Ca", 0.4632, 0.8729, 0.3524], ["N", 0.5787, 0.9921, 0.2329], ["O", 0.877, 0.3934, 0.7989], ["Ca", 0.359, 0.4419, 0.5641], ["Ca", 0.8878, 0.1987, 0.8283], ["Ca", 0.2135, 0.4058, 0.8216], ["O", 0.4765, 0.4764, 0.4176], ["O", 0.1471, 0.1167, 0.3799], ["O", 0.0358, 0.0779, 0.7837], ["O", 0.7351, 0.3532, 0.1596], ["O", 0.1782, 0.6418, 0.099], ["O", 0.2512, 0.5138, 0.4081], ["O", 0.82, 0.9275, 0.6507], ["N", 0.5229, 0.3808, 0.0786], ["O", 0.1636, 0.336, 0.19], ["O", 0.9749, 0.6909, 0.0202], ["O", 0.9484, 0.7113, 0.8108], ["O", 0.6839, 0.1107, 0.3951], ["Si", 0.3163, 0.1462, 0.0042], ["Ca", 0.975, 0.4114, 0.6179], ["O", 0.9294, 0.5144, 0.4572], ["Si", 0.4245, 0.3634, 0.9769], ["Si", 0.9173, 0.1, 0.1209], ["Si", 0.7075, 0.9313, 0.2034], ["O", 0.5957, 0.7228, 0.8971], ["O", 0.0767, 0.283, 0.7153], ["Si", 0.0375, 0.1541, 0.4521], ["Si", 0.9702, 0.7867, 0.9176], ["O", 0.1024, 0.524, 0.703], ["O", 0.3398, 0.3386, 0.716], ["O", 0.9019, 0.1181, 0.9915], ["O", 0.7943, 0.0433, 0.1618], ["O", 0.3603, 0.2358, 0.5355], ["O", 0.9313, 0.0774, 0.4059], ["O", 0.1827, 0.2092, 0.0112], ["O", 0.7484, 0.3632, 0.4151], ["O", 0.4653, 0.0591, 0.4046], ["Ca", 0.4659, 0.9433, 0.0823], ["Ca", 0.89, 0.6921, 0.3356], ["O", 0.3871, 0.515, 0.2319], ["O", 0.3977, 0.917, 0.5986], ["Si", 0.7677, 0.4292, 0.8723], ["N", 0.5948, 0.8751, 0.7261], ["Ca", 0.3671, 0.5881, 0.0724], ["O", 0.6321, 0.3139, 0.6616], ["Ca", 0.9985, 0.5455, 0.8754], ["Ca", 0.7914, 0.9475, 0.4624], ["Si", 0.6561, 0.3457, 0.0553], ["Ca", 0.5766, 0.6362, 0.4872], ["N", 0.9763, 0.5508, 0.2055], ["O", 0.5384, 0.2346, 0.2905], ["O", 0.9454, 0.2197, 0.1815], ["O", 0.4019, 0.6829, 0.3816], ["Ca", 0.2473, 0.7494, 0.2447], ["Si", 0.1936, 0.6324, 0.7182], ["O", 0.0677, 0.1066, 0.5736], ["Si", 0.7066, 0.9758, 0.702], ["Ca", 0.968, 0.8071, 0.6438], ["Si", 0.1713, 0.3427, 0.0612]]}, "run_times": ["r²SCAN and HSE06 on the channel's crystal in our DFT code (8 atoms): 8 s on 16 vCPUs (Intel Xeon).", "melt, quench and vibrations of the glass with PET-MAD, 6 runs (117 atoms): 2,469 to 2,604 s each on 4 vCPUs (AMD EPYC).", "r²SCAN relaxation of the glass in our DFT code, 6 runs (117 atoms): 435 to 761 s each on 16 vCPUs (Intel Xeon).", "levels of the glass in our DFT code, once with HSE06 and twice with dielectric-dependent PBE0, 6 runs (117 atoms): 276 to 743 s each on 16 vCPUs (AMD EPYC, Intel Xeon).", "melt and quench of the insulator on the channel with PET-MAD, 10 runs (289 atoms): 979 to 1,492 s each on 16 vCPUs (AMD EPYC, Intel Xeon).", "r²SCAN relaxation of the stack in our DFT code, 10 runs (385 atoms): 269 to 804 s each on 16 vCPUs (AMD EPYC, Intel Xeon)."]}